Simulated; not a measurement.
{"formula": "BeSe", "space_group": "P6_3mc", "property": "doping limits", "method": {"name": "r²SCAN supercells of the charged native defects, at one k-point, corrected for their size, and set against HSE06's band edges", "program": "VASP 6.6.1, with our DFT code for the band edges and the permittivity, and pydefect 0.10.1 for the correction", "known_error": "Where two crystals' limits differed by 0.75 eV or more, the one with the lower value had reached the higher measured carrier density in 26 of 26 p-type pairs, mostly against three oxides, and 36 of 47 n-type ones, and in wide gaps the limits can be too hopeful by 0.7 eV or more."}, "notes": ["The limits are from vacancies of Be and Se; interstitial Be and Se; the antisites Se on Be and Be on Se. Net charges are in brackets, with any spin. With its electrons paired, each is taken at its usual charges, or, if it has none, at growing charges of both signs, up to one that is too great for it, and beyond 4 only as far as its ions' full charges lead. Unpaired electrons are tried where one of those states has a level for them. A listed state needn't be the defect's stable one anywhere in the gap, and at a high charge may include carriers that the host traps beside it. The supercell has 56 atoms, and its images lie 9.6 Å apart. There, at one mean-value k-point, away from Γ, VASP relaxed 33 defect structures with PBEsol, and then, with r²SCAN, each defect's best at each charge that it held. A relaxation stops, often at its first step in the second functional, once it is predicted to gain under 4 meV more in the first or 8 meV in the second, and that gain is counted. One that runs out of steps may have up to 50 meV left. The size correction (after Kumagai and Oba) uses a static permittivity of 7.3 to 7.7 by axis.", "A limit is the Fermi level at which the first of these native defects costs nothing, and says nothing of whether a dopant dissolves or is shallow.", "The remaining notes are on the crystal's structure and ground state.", "The gap in r²SCAN is typically 20 to 30% too narrow, by our tests."], "structure": {"cell": {"a": 3.64, "c": 6.004}, "sites": [["Be", "2b", "1/3", "2/3", 0], ["Se", "2b", "1/3", "2/3", 0.3738]], "relaxed_in": "r²SCAN", "starting_structure": "a calculated one from the Alexandria database"}, "values": {"host_band_gap_eV": 4.12, "p_type_limit_above_valence_band_eV": -0.89, "n_type_limit_below_conduction_band_eV": 1.14, "growth_for_these_limits": "the best for each doping"}, "ground_state": {"method": "r²SCAN", "program": "our DFT code", "energy_above_hull_meV_per_atom": 7, "magnetic_order": "none"}, "notes_on_the_results": {"notes": ["Aligned by the mean electrostatic potential, HSE06's valence-band top lies 0.32 eV below r²SCAN's, and its conduction-band bottom 0.09 eV above r²SCAN's, whose gap is 3.71 eV with the supercell's settings. The chemical potentials are bounded by the crystal's competing phases, calculated in our DFT code with r²SCAN at 0 K. Any lower form of its own formula is ignored.", "p-type limit: −0.89 eV, counted from the valence-band top into the gap, and so inside the band. Only with the Fermi level there would Se on Be (2+) and the Se vacancy (2+) cost nothing. This is in the growth that favours p-type doping most, with chemical potentials, counted from the elements at 0 K, of −1.80 eV for Be and −0.07 eV for Se.", "In that growth, with the Fermi level at the valence-band top, the formation energies, in the order in which the donors would pin it, are 1.78 eV for Se on Be (2+), 1.78 eV for the Se vacancy (2+), 2.16 eV for interstitial Be (2+), 5.27 eV for Be on Se (4+), 5.56 eV for Be on Se (3+, spin 1/2), 2.04 eV for Se on Be (+, spin 1/2), 5.24 eV for Be on Se (2+), 3.44 eV for the Se vacancy (+, spin 1/2), 3.78 eV for interstitial Be (+, spin 1/2) and 7.06 eV for Be on Se (+, spin 1/2). Where a defect costs more at a greater charge, by these energies it never takes that charge with the Fermi level in the gap. Se on Be (2+) has 4 Se at 2.55 Å, where Be had 4 Se at 2.24 Å.", "n-type limit: 1.14 eV, counted from the conduction-band bottom into the gap. With the Fermi level there, the Be vacancy (2−) costs nothing. This is in the growth that favours n-type doping most, with chemical potentials, counted from the elements at 0 K, of 0.00 eV for Be and −1.86 eV for Se, in equilibrium with elemental Be.", "In that growth, with the Fermi level at the conduction-band bottom, the formation energies, in the order in which the acceptors would pin it, are −2.29 eV for the Be vacancy (2−), 1.47 eV for the Se vacancy (3−, spin 1/2), 1.76 eV for the Se vacancy (2−), 0.90 eV for the Be vacancy (−, spin 1/2), 2.96 eV for Be on Se (3−, spin 1/2), 4.44 eV for Be on Se (4−), 2.63 eV for Be on Se (2−), 3.59 eV for interstitial Se (2−), 2.63 eV for the Se vacancy (−, spin 1/2), 3.45 eV for Be on Se (−, spin 1/2) and 4.95 eV for interstitial Se (−, spin 1/2). Where a defect costs more at a greater charge, by these energies it never takes that charge with the Fermi level in the gap. Around the Be vacancy (2−), its 4 nearest Se (at first 2.24 Å away) move about 0.05 Å outwards.", "HSE06 often falls short in a gap this wide. DD-RSH-CAM, a hybrid whose exact exchange follows the crystal's screening in r²SCAN, puts the band edges 4.6 eV apart, by our DFT code and without spin–orbit coupling. With its edges in place of HSE06's, the same defects would give a p-type limit of −0.68 eV and an n-type limit of 1.39 eV. In our tests on four oxides and nitrides, published n-type limits lay within about 0.2 eV of DD-RSH-CAM's, and three p-type ones between the two hybrids'.", "Se on Be (4+) and Se on Be (3+) are left out, since each doesn't hold that charge here, and takes electrons from the valence band or from distant atoms. Whether a defect holds a charge was tested only in PBEsol or r²SCAN, so a state that is left out might be held with the Fermi level between r²SCAN's band edge and HSE06's. The p-type limit lies beyond r²SCAN's own band edge, so such a state could pin the Fermi level sooner. A hole or an electron in a wide orbital that is made of a band's own states is taken to move with that band's edge from r²SCAN to HSE06. The formation energies above include that change, which is 0.32 eV for the Be vacancy (−, spin 1/2). Far inside a band, a charge state that wasn't calculated can form first. So may one that the defect doesn't hold at the band's edge. Such a limit can therefore be too hopeful, by up to about 1 eV.", "The remaining notes are on the crystal's structure and ground state.", "The crystal lies 7 meV per atom above another structure of this formula, one from the Materials Project in space group F-43m."]}, "run_times": {"this_property": ["Our DFT code, r²SCAN single point (4 atoms, 196 k-points): 4 s on 4 vCPUs (Intel Xeon).", "Our DFT code, HSE06 single point with band energies (4 atoms, 75 k-points, bands at 4 k-points): 7 s on 16 vCPUs (AMD EPYC).", "Our DFT code, r²SCAN single point with band energies (4 atoms, 320 k-points, bands at 4 k-points): 4 s on 4 vCPUs (Intel Xeon).", "Our DFT code, r²SCAN DFPT Γ-point phonons, permittivity and Born charges with their ground state (4 atoms, 196 k-points, further k-points of its own for the field's response): 19 s on 4 vCPUs (AMD EPYC).", "pydefect, finite-size charge corrections, 54 runs: 2 to 4 s each on 4 vCPUs, summing to 2.0 min.", "Our DFT code, r²SCAN DFPT permittivity and Born charges with their ground state (4 atoms, 196 k-points, further k-points of its own for the field's response): 13 s on 4 vCPUs (AMD EPYC).", "Our DFT code, RPA@r²SCAN dielectric matrix at one q-point with its ground state (4 atoms, 18 k-points, 618 empty bands, 150 eV screening cutoff): 27 s on 4 vCPUs (Intel Xeon).", "Our DFT code, DD-RSH-CAM single point (4 atoms, 75 k-points): 11 s on 16 vCPUs (Intel Xeon).", "Our DFT code, DD-RSH-CAM's screened stand-in single point with band energies (4 atoms, 75 k-points, bands at 4 k-points): 17 s on 16 vCPUs (Intel Xeon).", "Its runs, timed or not, include those on the perfect crystal, and any on an element, but not those behind its hull of competing phases."]}}